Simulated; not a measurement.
{"formula": "LaOTeS2", "space_group": "P4/nmm", "property": "optical response and colour of a metal", "method": {"name": "r²SCAN", "program": "dft", "known_error": "In our tests on 21 metals, its reflectance near 633 nm missed the measured one by 4 percentage points in the median, but by 19 to 28 in copper, TiN and AuAl₂, and in an earlier test by 38 in VN."}, "notes": ["The spectrum is that of independent particles, without local fields or spin–orbit coupling. The free electrons' damping isn't calculated, but taken as 0.1 eV. The transitions between bands are smeared by 0.1 eV, and their lifetimes, which would smooth peaks and dips, are left out.", "The lowest plasmon is taken as the first energy at which ε₁ rises through zero with an ε₂ under 2, or under 5 if that zero is sharp. The strongest peak of energy loss can lie far higher."], "values": {"unscreened_plasma_energy_of_free_electrons_eV": 5.92, "least_unscreened_plasma_energy_over_polarisations_eV": 0.15, "polarisation_of_plasmon_and_onset": "across c", "lowest_plasmon_eV": 3.45, "interband_onset_eV": null, "width_of_clear_window_above_plasmon_eV": 0.0, "reflectance_percent": {"450 nm": 48, "550 nm": 54, "633 nm": 63, "650 nm": 64}, "permittivity_at_633_nm": {"ε1": -2.2, "ε2": 2.4}, "interband_ε2": {"0.5 eV": 17, "0.75 eV": 4.0, "1 eV": 1.4, "1.25 eV": 0.63, "1.5 eV": 0.61, "2 eV": 2.0, "3 eV": 2.2, "5 eV": 2.8}, "plasmonic_quality_−ε1/ε2_at_633_nm": 0.91, "colour_CIELAB": {"L*": 79, "a*": 3, "b*": 8, "C*": 8}, "sunlight_absorbed_by_an_opaque_piece_percent": 37, "daylight_through_a_10_nm_film_percent": 54, "width_of_hyperbolic_range_eV": 2.43, "absorption_of_a_small_sphere_in_water_um2_per_um3": {"400 to 700 nm": 44, "700 to 1350 nm": 1.2}, "mean_interband_ε2_from_800_to_2500_nm": 3.3}, "structure": {"origin_choice": 2, "cell": {"a": 4.046, "c": 13.378}, "sites": [["La", "2c", 0.25, 0.25, 0.0941], ["O", "2a", 0.75, 0.25, 0], ["Te", "2c", 0.25, 0.25, 0.6247], ["S", "2c", 0.25, 0.25, 0.3841], ["S", "2c", 0.25, 0.25, 0.8029]], "relaxed_in": "r²SCAN", "starting_structure": "a calculated one from the Alexandria database"}, "ground_state": {"method": "r²SCAN", "program": "dft", "energy_above_hull_meV_per_atom": 30, "magnetic_order": "none"}, "notes_on_the_results": {"notes": ["A reflectance is a flat surface's at normal incidence, and the colour is that of its mirror reflection in daylight. They and ε are means over polarisations. The film is free-standing, and the sunlight is AM1.5G. The sphere is far smaller than the wavelength, and a value for a range is a mean over photon energy.", "The crystal is so anisotropic that the film is calculated from the whole tensor of ε, and not from its mean. The film's value is the daylight that passes through flat grains which are much wider than the wavelength, averaged over all their orientations, for unpolarised light that falls face on. A single crystal 10 nm thick would pass 40 to 66%, depending on its orientation. A film whose grains are far smaller than its thickness would pass 53%, by Bruggeman's effective medium. We haven't tested either model of the grains against a measured film, and grains of a size between them can give a value outside both.", "The free electrons' plasma energy is 5.92 eV (7.2 across c and 0.1 along c). The plasmon is given for light polarised across c, where the crystal conducts best. With the transitions between bands, the lowest plasmon lies at 3.45 eV, where that polarisation's ε₁ rises through zero and ε₂, with the free electrons' part, is 1.7. By axis, the lowest plasmons are: 3.45 eV across c and 5.24 eV along c.", "Up to 8 eV, the mean ε₂ of the transitions between bands has local peaks of 2.8 at 2.4 eV, 10 at 4.0 eV and 7.2 at 7.2 eV. For light polarised across c, the ε₂ of the transitions between bands is already over 1 at 0.3 eV, the lowest energy that is looked at, so no onset is given. But it falls under 1 higher up. Counting only energies below 5 eV, it stays there longest from 1.21 eV, and that stretch ends at 1.62 eV. It is over 1 at the plasmon, so no clear window, in which it would stay under 1, opens there.", "At 633 nm, by axis, ε is −8.2 + 3.0i across c and 9.9 + 1.1i along c. Depending on the polarisation, it reflects 81% across c and 27% along c, a contrast of 54 points.", "Between 0.5 and 5 eV, a small sphere of it in water absorbs with its most prominent peak at 2.87 eV, where its cross-section for each volume is 73 μm² per μm³ and ε is −2.8 + 2.6i for the polarisation that absorbs most. The sphere's plasmon needs ε₁ near −3.5 and a small ε₂.", "From 0.48 eV to 2.91 eV the crystal is hyperbolic: ε₁ is negative for one polarisation and positive for another, and in both larger in size than ε₂. The loss matters least at 1.36 eV, where ε is −25 + 2.8i across c and 9.2 + 0.23i along c. Its lower end is set by the positive ε₁, and just beyond it ε is 3.1 + 3.2i along c. Its upper end is set by the negative ε₁, and just beyond it ε is −2.5 + 2.6i across c.", "Local fields would change ε most for light polarised perpendicular to its layers. r²SCAN misplaces the f levels of La, so the transitions from or to them are unreliable."]}, "run_times": {"this_property": ["r²SCAN single point with independent-particle optics (10 atoms, 288 k-points, 135 bands, k·p interpolation between the k-points): 95 s on 4 vCPUs (AMD EPYC)."]}}